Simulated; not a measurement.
{"title": "P₂(g) → P₂*, on InP(001)-2×4 with mixed dimers", "sort": "adsorption of a growth species", "process": "epitaxy on InP from the vapour, or its doping, pretreatment or contamination", "equation": "P₂(g) → P₂*", "surface": "InP(001)-2×4 with mixed dimers: one In–P dimer on a whole layer of paired In atoms. It is clean. In the equation, * marks a group on the surface.", "molecules": ["diphosphorus"], "series": [{"series": "adsorption of a growth species, as the reaction changes (crystal: InP; face: (001)-2×4 with mixed dimers; cover: none)", "what_changes": "the reaction", "here": "P₂(g) → P₂*"}, {"series": "adsorption of a growth species, as the crystal changes (reaction: P₂(g) → P₂*; face: (001)-2×4 with mixed dimers; cover: none)", "what_changes": "the crystal", "here": "InP"}, {"series": "adsorption of a growth species, as the face changes (reaction: P₂(g) → P₂*; crystal: InP; cover: none)", "what_changes": "the face", "here": "(001)-2×4 with mixed dimers"}], "method": {"slab": "The slab has 7 atomic layers, and was built at the bulk's r²SCAN+rVV10 lattice constants. Its lowest two layers are held, as is the underside's ending of H on three dangling bonds in four. The top's reconstruction and cover were chosen, and weren't tested against others. For this record DFT relaxed all but the 56 held atoms of the slab's 124 (In₅₀P₅₀H₂₄), in a periodic cell of 16.65 by 16.65 Å at 90° (2.77 nm²) that is 25 Å high.", "dft": "Plane-wave PAW DFT in our DFT code, with a cutoff of 510 eV (around which the plane waves fade out), the single k-point (0.25, 0.25), Gaussian smearing of 0.02 eV and a dipole correction. Each gas is one molecule in a box, at the same cutoff. Structures were converged on r²SCAN+rVV10's own forces, to 0.03 eV/Å unless a doubt says otherwise, by our optimiser, in which a learned potential only chooses the next point. Each energy is then a single point with a search for lower electronic states, magnetic ones included. The values in HSE06-D3(BJ), rev-vdW-DF2, RPBE and ωB97M-V are such single points on r²SCAN+rVV10's structures, and not those methods' own minima or saddles. RPBE has no dispersion term, so can put a state that dispersion binds, as it does a large adsorbed molecule, far too high.", "search": "Where a state's sites or forms were searched, that was done with the potential PET-MAD (PET-MAD-S 1.6, learned from r²SCAN without spin), with D3(BJ) added. DFT relaxed the lowest few, and its lowest is given, passing over any that were seen to have split or swapped atoms. A lower form may exist."}, "known_errors": ["This sort of step hasn't been checked against measurements. Where 17 of our saddles' energies from the gas were set against experiments, mostly for small molecules on silicon and metals, r²SCAN+rVV10 was off by 0.38 eV on average (70% of their mean size), and too low in 16. On the same structures the error was 0.30 eV (55%) in rev-vdW-DF2, 0.28 eV (51%) in RPBE.", "On our structures, mostly of non-metals, VASP's single points repeated 133 of r²SCAN+rVV10's barriers to 0.008 eV on average (1% of their mean size), and 159 reaction energies to 0.012 eV (1%). A finer k-mesh moved such values by under 0.01 eV on average (under 1%), and by 0.17 eV at most.", "Energies are electronic ones, extrapolated to no smearing, with no zero-point, thermal or entropy terms and no spin–orbit coupling. They hold for this slab and coverage, and the slab's size wasn't varied for this case."], "doubts": ["Some of these results are doubtful; see the notes after them."], "values": [{"quantity": "adsorption energy", "definition": "The energy with the molecule in the lowest place that was found, less that of the surface and the molecule apart, so it's negative where it binds. No path from the gas was calculated.", "eV": {"r²SCAN+rVV10": -2.52, "HSE06-D3(BJ)": -2.84, "rev-vdW-DF2": -2.11, "RPBE": -1.58}, "agreement": "The slab's 3 methods with dispersion agree on the sign, and span 0.73 eV, or 29% of r²SCAN+rVV10's value. RPBE, without dispersion, has the same sign as r²SCAN+rVV10."}], "states": {"about": "All of these are r²SCAN+rVV10's, unless a key names another method. An atom's number is its place in the cell, and a bonded neighbour is any atom within about 1.3 times the sum of the covalent radii, which at a saddle can be a mere contact. Bader's charges are left out where their basins were doubtful, and on a slab with covalent bonds between like atoms, where their signs can mislead. Löwdin's are on another scale, and are too positive by the electrons that their orbitals miss, as their mean shows. A slab's gap and edges are those of the whole thin slab at its k-points, surface states and underside included, so they aren't the material's own. Those points omit Γ, so they can overstate even the slab's gap, and serve only to compare states. Where a molecule has no bound empty level, its LUMO is a state of its box. The dipole is the whole cell's, and is positive where its positive end is on top.", "each": [{"state": "the surface", "formula": "In₅₀P₅₀H₂₄", "forms_relaxed_by_dft": 1, "loewdin_charges_e": {"mean of all atoms": 0.03}, "gap_eV": {"r²SCAN+rVV10": 1.37, "HSE06-D3(BJ)": 1.69}, "band_edges_from_the_vacuum_eV": {"r²SCAN+rVV10": {"highest_filled": -4.67, "lowest_empty": -3.29}, "HSE06-D3(BJ)": {"highest_filled": -4.76, "lowest_empty": -3.07}}, "dipole_e_Å": 0.26}, {"state": "P₂ in the gas", "formula": "P₂", "bonded_neighbours_Å": {"P1": "P2 1.89", "P2": "P1 1.89"}, "loewdin_charges_e": {"P1": 0.09, "P2": 0.09, "mean of all atoms": 0.09}, "homo_lumo_gap_eV": {"r²SCAN+rVV10": 4.07, "HSE06-D3(BJ)": 4.73}}, {"state": "P₂ on the surface", "formula": "In₅₀P₅₂H₂₄", "forms_relaxed_by_dft": 5, "bonded_neighbours_Å": {"P125": "P126 2.23, In12 2.49, In11 2.63", "P126": "P125 2.23, In16 2.49, In15 2.67"}, "bader_charges_e": {"P125": -0.5, "P126": -0.51}, "loewdin_charges_e": {"P125": -0.15, "P126": -0.16, "mean of all atoms": 0.03}, "gap_eV": {"r²SCAN+rVV10": 1.18, "HSE06-D3(BJ)": 1.47}, "band_edges_from_the_vacuum_eV": {"r²SCAN+rVV10": {"highest_filled": -4.68, "lowest_empty": -3.5}, "HSE06-D3(BJ)": {"highest_filled": -4.76, "lowest_empty": -3.29}}, "dipole_e_Å": -0.14, "positions_Å": "In11 10.47 6.43 14.39; In12 13.99 6.37 14.02; In15 10.30 10.18 14.35; In16 13.92 10.30 14.03; P125 12.52 7.22 15.84; P126 12.41 9.45 15.82"}]}, "notes_on_the_results": {"doubts": ["With the molecule on it, the slab's own In11–In12 and In15–In16 parted, so the adsorption energy includes that opening."]}, "run_times": ["relaxations with the learned potential PET-MAD and D3(BJ) (126 atoms): 287 s on 8 vCPUs (AMD EPYC).", "r²SCAN+rVV10 relaxation in our DFT code, with the learned potential PET-MAD choosing the steps, 6 runs (124 to 126 atoms): 125 to 620 s each on 16 vCPUs (AMD EPYC 9755, Intel Xeon, Intel Xeon 6975P-C, Intel Xeon Platinum 8488C).", "r²SCAN+rVV10 single point in our DFT code, with a search for lower electronic states, 6 runs (124 to 126 atoms): 139 to 487 s each on 16 vCPUs (AMD EPYC, Intel Xeon).", "rev-vdW-DF2 single point in our DFT code, with a search for lower electronic states, 2 runs (124 to 126 atoms): 174 to 294 s each on 16 vCPUs (AMD EPYC 9755, Intel Xeon).", "RPBE single point in our DFT code, with a search for lower electronic states, 2 runs (124 to 126 atoms): 127 to 277 s each on 16 vCPUs (AMD EPYC 9755, Intel Xeon).", "HSE06-D3(BJ) single point in our DFT code, with a search for lower electronic states, 2 runs (124 to 126 atoms): 1,337 to 1,461 s each on 16 vCPUs (AMD EPYC, Intel Xeon 6975P-C).", "a run of our DFT code that needed more memory (124 atoms): 931 s on 16 vCPUs (AMD EPYC 9R45).", "ωB97M-V single point in our DFT code, with a search for lower electronic states (124 atoms): 4,988 s on 32 vCPUs (Intel Xeon).", "r²SCAN+rVV10 relaxation of a molecule in our DFT code, with the learned potential PET-MAD choosing the steps (2 atoms): 28 s on 8 vCPUs (AMD EPYC).", "r²SCAN+rVV10 single point of a molecule in our DFT code, with a search for lower electronic states (2 atoms): 30 s on 8 vCPUs (AMD EPYC).", "rev-vdW-DF2 single point of a molecule in our DFT code, with a search for lower electronic states (2 atoms): 19 s on 8 vCPUs (AMD EPYC).", "RPBE single point of a molecule in our DFT code, with a search for lower electronic states (2 atoms): 9 s on 8 vCPUs (AMD EPYC).", "HSE06-D3(BJ) single point of a molecule in our DFT code, with a search for lower electronic states (2 atoms): 15 s on 8 vCPUs (AMD EPYC).", "ωB97M-V single point of a molecule in our DFT code, with a search for lower electronic states (2 atoms): 36 s on 8 vCPUs (AMD EPYC)."]}